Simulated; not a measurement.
{"formula": "TbH3", "space_group": "P-3c1", "property": "dielectric response", "method": {"name": "r²SCAN perturbation theory, at 0 K", "program": "our DFT code", "known_error": "In our tests against measurements, in r²SCAN, electronic permittivities were typically 5% off (81 crystals), but no tested crystal had 4f in the core without being an oxide."}, "notes": ["HSE06, or a U, can also open a gap in a crystal that is really a metal, and an insulator's response then doesn't apply to it.", "The remaining notes are on the crystal's structure and ground state.", "Tb is calculated as trivalent, with its 4f electrons held in the core, so their moment and levels are left out. Its PAW file is pslibrary's, regenerated with an added f projector that was set by agreement with VASP."], "caution": "Some of these results are doubtful; see the notes after them.", "values": {"static_permittivity": null, "electronic_permittivity": null, "ionic_permittivity": null, "refractive_index": null, "principal_refractive_indices": null, "birefringence": null, "reflectance_below_the_gap": null, "electronic_polarisability_Å3_per_formula_unit": null, "static_permittivity_tensor": null, "electronic_permittivity_tensor": null, "born_charges_e": null, "infrared_active_frequencies_cm-1": null, "permittivity_that_each_adds": null, "other_optical_frequencies_cm-1": null, "highest_polar_longitudinal_frequency_cm-1": null}, "structure": {"cell": {"a": 6.362, "c": 6.635}, "sites": [["Tb", "6f", 0.3372, 0, 0.25], ["H", "2a", 0, 0, 0.25], ["H", "4d", "1/3", "2/3", 0.1869], ["H", "12g", 0.0309, 0.352, 0.9087]], "relaxed_in": "r²SCAN", "starting_structure": "a calculated one from the Materials Project"}, "ground_state": {"method": "r²SCAN", "program": "our DFT code", "energy_above_hull_meV_per_atom": 0, "magnetic_order_without_4f_moments": "none"}, "notes_on_the_results": {"notes": ["No permittivity is given. In r²SCAN the crystal has no gap, so it screens a steady field completely.", "The crystal has no gap in r²SCAN, and a separate run found one of 0.27 eV in HSE06.", "The remaining notes are on the crystal's structure and ground state.", "The ground state's bands, in r²SCAN, touch or overlap only slightly, and that functional can close a real gap."]}}